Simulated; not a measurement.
{"formula": "LiY2Te3", "space_group": "Immm", "property": "orbital make-up of the electronic states", "method": {"name": "r²SCAN+rVV10, with Löwdin's projections of the states", "program": "our DFT code", "known_error": "In our tests on 61 crystals, our DFT code and VASP agreed within 0.05 eV on a centre and 1 point on a share nine times in ten, but another choice of orbitals often changes a share by 10 to 60% of itself, and typically moves a centre by 0.1 eV, or by 0.3 for an early metal's d and 0.7 for a metal's p."}, "notes": ["Our DFT code projects the states on free atoms' orbitals, made orthogonal by Löwdin's method, and our own script averages over energy, so counts and shares are approximate.", "A shell's centre is the mean energy of the middle 80% of its filled states, over all its element's atoms, and its marks are the means around their 10% and 90% points. Its count includes its share of the bonds, so a formally empty shell has one too.", "Energies are from the Fermi level, and states are counted down to −17 eV. A shell may have gaps between its marks, so its centre is a mean and needn't be a level. Weight in a distant band can pull a mark far out, and the centre too.", "Densities of states are of both spins, and are converged to about 5%, except beside narrow peaks and in dips. Those at the Fermi level are averaged over about 0.1 eV, so beside a steep edge they take in its tail.", "The rest of the states lies in shells that aren't named, such as most elements' outer s, or in no orbital, as between the atoms. Most metals' empty p shells aren't projected on, so their neighbours' counts and shares take in part of that weight.", "The d shell of Y is wide enough to take in part of the neighbours' states, so its weight in the filled states and at the Fermi level can be too high.", "These states are calculated without spin–orbit coupling, which would split Te 5p."], "values": {"filled_shells": {"Y 4d": {"electrons_per_atom": 2.1, "centre_eV": null, "lower_mark_eV": null, "upper_mark_eV": -0.3}, "Te 5s": {"electrons_per_atom": 1.7, "centre_eV": -12.35, "lower_mark_eV": -12.8, "upper_mark_eV": -11.7}, "Te 5p": {"electrons_per_atom": 4.7, "centre_eV": -3.97, "lower_mark_eV": -5.3, "upper_mark_eV": -2.7}}, "states_at_the_fermi_level_per_eV_per_atom": 0.34, "mean_states_per_eV_per_atom_in_ranges_from_the_fermi_level": {"−1.5 to 0 eV": 0.11, "−0.3 to 0 eV": 0.3, "0 to 0.3 eV": 0.4, "0 to 1.5 eV": 0.59}, "shares_at_the_fermi_level_percent": {"Y 4d": 83, "Te 5p": 10, "the rest": 7}, "states_at_the_fermi_level_per_eV_per_atom_of_its_element": {"Y 4d": 0.85, "Te 5s": 0.002, "Te 5p": 0.069}}, "structure": {"cell": {"a": 4.292, "b": 6.114, "c": 12.947}, "sites": [["Li", "2a", 0, 0, 0], ["Y", "4i", 0, 0, 0.3321], ["Te", "2d", 0.5, 0, 0.5], ["Te", "4j", 0.5, 0, 0.1602]], "relaxed_in": "r²SCAN+rVV10", "starting_structure": "a calculated one from the Alexandria database"}, "ground_state": {"method": "r²SCAN+rVV10", "program": "our DFT code", "energy_above_hull_meV_per_atom": 7, "magnetic_order": "none"}, "notes_on_the_results": {"notes": ["Part of Y 4d lies far down, among the s bands, which pull its lower mark down to −9.7 eV, and can pull its centre too, which comes out at −3.75 eV, so neither is given as a value.", "Within 1.5 eV of the Fermi level the density of states, per eV and atom and averaged over about 0.1 eV, is highest (1.02) at the upper end of that range. Unaveraged, it is under 0.002, as in a gap or a very light band, from about −1.93 to −0.98 eV."]}, "run_times": {"this_property": ["Our DFT code, r²SCAN+rVV10 single point with density of states (6 atoms, 9×9×9 k-mesh, 16×16×16 k-mesh for the density of states): 39 s on 16 vCPUs (Intel Xeon)."]}}